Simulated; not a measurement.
{"formula": "RbSnBr2F", "space_group": "P2_1/m", "property": "Mössbauer parameters", "of": {"nucleus": "119Sn"}, "method": {"name": "r²SCAN+rVV10", "program": "dft", "known_error": "In our tests its isomer shifts missed 27 measured ones by 0.12 mm/s on average, and its splittings were typically a quarter off, and too large for tin(II)."}, "notes": ["The parameters are for atoms at rest. Velocities are for the γ ray of 23.87 keV. The splitting has the sign of eQVzz, for the excited level's tabulated quadrupole moment Q of −132 mb (Stone, IAEA, INDC(NDS)-0833, 2021).", "The isomer shift is against CaSnO₃ or SnO₂, from the density at the nucleus by a straight line that is fitted to the measured shifts of 27 sites. How well it ranks similar crystals hasn't been tested.", "Spin–orbit coupling is left out, which can move the gradients at and beside Sn. In our tests it moved some heavy elements' by next to nothing, and Bi's in Bi₂Se₃ by over half.", "The remaining notes are on the crystal's structure and ground state.", "The gap of a halide in r²SCAN+rVV10 is typically 25 to 35% too narrow, by our tests."], "values": {"sites": {"Sn": {"isomer_shift_mm_per_s": 3.67, "quadrupole_splitting_mm_per_s": 1.28, "Vzz_1e21_V_per_m2": -15.3, "asymmetry": 0.18, "Vzz_axis": "towards a neighbouring F"}}}, "structure": {"cell": {"a": 8.213, "b": 4.338, "c": 8.295, "beta": 107.65}, "sites": [["Rb", "2e", 0.1572, 0.25, 0.3663], ["Sn", "2e", 0.6386, 0.25, 0.1679], ["Br", "2e", 0.1424, 0.25, 0.8967], ["Br", "2e", 0.532, 0.25, 0.696], ["F", "2e", 0.8159, 0.25, 0.4033]], "relaxed_in": "r²SCAN+rVV10", "starting_structure": "a guess, made by putting other elements into another crystal's structure, and relaxing or resizing it with learned potentials"}, "ground_state": {"method": "r²SCAN+rVV10", "program": "dft", "energy_above_hull_meV_per_atom": 0, "magnetic_order": "none"}, "notes_on_the_results": {"notes": ["By Löwdin's projections, Sn's valence shell holds 1.84 s and 1.43 p electrons, of which the p orbital along the axis of Vzz holds 0.48 electrons, and the two across it 0.48 each on average. These counts move charge from anions to cations, so they compare only between sites with like neighbours, and to about 0.03 electron. In our tests an imbalance of under 0.2 electron followed the gradient poorly. In a few test crystals an s electron was worth about +3.6 mm/s of shift, and a p electron −0.4."]}, "run_times": {"this_property": ["r²SCAN+rVV10 single point with electric field gradients (10 atoms, 140 k-points): 11 s on 16 vCPUs (Intel Xeon).", "r²SCAN+rVV10 single point (10 atoms, 140 k-points): 11 s on 16 vCPUs (Intel Xeon).", "Together these used 5.9 vCPU-minutes."]}}